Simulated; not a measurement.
{"formula": "Sn(PO4)F", "space_group": "Pnma", "property": "orbital make-up of the electronic states", "method": {"name": "r²SCAN, with Löwdin's projections of the states", "program": "our DFT code", "known_error": "In our tests on 61 crystals, our DFT code and VASP agreed within 0.05 eV on a centre and 1 point on a share nine times in ten, but another choice of orbitals often changes a share by 10 to 60% of itself, and typically moves a centre by 0.1 eV, or by 0.3 for an early metal's d and 0.7 for a metal's p."}, "notes": ["Our DFT code projects the states on free atoms' orbitals, made orthogonal by Löwdin's method, and our own script averages over energy, so counts and shares are approximate.", "A shell's centre is the mean energy of the middle 80% of its filled states, over all its element's atoms, and its marks are the means around their 10% and 90% points. Its count includes its share of the bonds, so a formally empty shell has one too.", "What a shell has below the lowest energy that is counted, as in the 2s bands of N, O and F, is left out, so its count can be short.", "Energies are from the valence-band top, and states are counted down to −12 eV, or −17 for Sn 5s. A shell may have gaps between its marks, so its centre is a mean and needn't be a level. Weight in a distant band can pull a mark far out, and the centre too.", "The shares of the highest filled and the lowest empty state are means over any states that are degenerate with them. Those within 0.3 eV can differ, since a flatter band nearby can outweigh that state.", "The rest of the states lies in shells that aren't named, such as most elements' outer s, or in no orbital, as between the atoms.", "These states are calculated without spin–orbit coupling, which would split Sn 5p.", "The remaining notes are on the crystal's structure and ground state.", "The gap in r²SCAN is typically 20 to 30% too narrow, by our tests."], "structure": {"cell": {"a": 7.731, "b": 6.4, "c": 7.254}, "sites": [["Sn", "4c", 0.1264, 0.25, 0.248], ["P", "4c", 0.3732, 0.25, 0.6285], ["O", "4c", 0.0399, 0.25, 0.9872], ["O", "4c", 0.2111, 0.25, 0.5077], ["O", "8d", 0.1284, 0.5607, 0.2575], ["F", "4c", 0.3775, 0.25, 0.1536]], "relaxed_in": "r²SCAN", "starting_structure": "a calculated one from the Materials Project"}, "values": {"filled_shells": {"Sn 5s": {"electrons_per_atom": 0.6, "centre_eV": -8.23, "lower_mark_eV": -9.5, "upper_mark_eV": -4.5}, "Sn 5p": {"electrons_per_atom": 0.9, "centre_eV": -5.5, "lower_mark_eV": -7.9, "upper_mark_eV": -2.3}, "P 3p": {"electrons_per_atom": 1.0, "centre_eV": -4.93, "lower_mark_eV": -7.0, "upper_mark_eV": -2.3}, "O 2p": {"electrons_per_atom": 5.0, "centre_eV": -2.55, "lower_mark_eV": -6.8, "upper_mark_eV": -0.4}, "F 2p": {"electrons_per_atom": 5.6, "centre_eV": -4.0, "lower_mark_eV": -6.2, "upper_mark_eV": -2.5}}, "shares_within_0.3_eV_of_the_valence_band_top_percent": {"O 2p": 97, "F 2p": 1, "the rest": 1}, "shares_within_0.3_eV_of_the_conduction_band_bottom_percent": {"Sn 5s": 56, "O 2p": 10, "P 3p": 2, "F 2p": 2, "Sn 5p": 1, "the rest": 29}, "shares_of_the_highest_filled_state_percent": {"O 2p": 98, "F 2p": 1, "the rest": 1}, "shares_of_the_lowest_empty_state_percent": {"Sn 5s": 57, "O 2p": 9, "P 3p": 2, "F 2p": 2, "the rest": 31}}, "ground_state": {"method": "r²SCAN", "program": "our DFT code", "energy_above_hull_meV_per_atom": 0, "magnetic_order": "none"}, "run_times": {"this_property": ["Our DFT code, r²SCAN single point with density of states (28 atoms, 4×4×4 k-mesh, 504-point k-mesh for the density of states): 45 s on 16 vCPUs (AMD EPYC)."]}}